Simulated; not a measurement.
{"formula": "SrYAu2Ge2", "space_group": "P-3m1", "property": "orbital make-up of the electronic states", "method": {"name": "r²SCAN, with Löwdin's projections of the states", "program": "our DFT code", "known_error": "In our tests on 61 crystals, our DFT code and VASP agreed within 0.05 eV on a centre and 1 point on a share nine times in ten, but another choice of orbitals often changes a share by 10 to 60% of itself, and typically moves a centre by 0.1 eV, or by 0.3 for an early metal's d and 0.7 for a metal's p."}, "notes": ["Our DFT code projects the states on free atoms' orbitals, made orthogonal by Löwdin's method, and our own script averages over energy, so counts and shares are approximate.", "A shell's centre is the mean energy of the middle 80% of its filled states, over all its element's atoms, and its marks are the means around their 10% and 90% points. Its count includes its share of the bonds, so a formally empty shell has one too.", "Energies are from the Fermi level, and states are counted down to −12 eV, or −17 for Y 4d, Ge 4s and Ge 4p. A shell may have gaps between its marks, so its centre is a mean and needn't be a level. Weight in a distant band can pull a mark far out, and the centre too.", "Densities of states are of both spins, and are converged to about 5%, except beside narrow peaks and in dips. Those at the Fermi level are averaged over about 0.1 eV, so beside a steep edge they take in its tail.", "The rest of the states lies in shells that aren't named, such as most elements' outer s, or in no orbital, as between the atoms. Most metals' empty p shells aren't projected on, so their neighbours' counts and shares take in part of that weight.", "The empty d shell of Sr is projected on for the shares, and not for the counts.", "The d shells of Sr and Y are wide enough to take in part of the neighbours' states, so their weight in the filled states and at the Fermi level can be too high.", "These states are calculated without spin–orbit coupling, which would split Au 5d."], "values": {"filled_shells": {"Y 4d": {"electrons_per_atom": 1.9, "centre_eV": -2.62, "lower_mark_eV": -7.5, "upper_mark_eV": -0.2}, "Au 5d": {"electrons_per_atom": 9.6, "centre_eV": -4.93, "lower_mark_eV": -5.9, "upper_mark_eV": -3.7}, "Ge 4s": {"electrons_per_atom": 1.5, "centre_eV": -8.43, "lower_mark_eV": -9.8, "upper_mark_eV": -2.9}, "Ge 4p": {"electrons_per_atom": 3.5, "centre_eV": -2.27, "lower_mark_eV": -5.8, "upper_mark_eV": -0.2}}, "states_at_the_fermi_level_per_eV_per_atom": 0.68, "mean_states_per_eV_per_atom_in_ranges_from_the_fermi_level": {"−1.5 to 0 eV": 0.62, "−0.3 to 0 eV": 0.97, "0 to 0.3 eV": 0.29, "0 to 1.5 eV": 0.29}, "shares_at_the_fermi_level_percent": {"Ge 4p": 55, "Y 4d": 18, "Sr 4d": 12, "Au 5d": 11, "Ge 4s": 1, "the rest": 5}, "states_at_the_fermi_level_per_eV_per_atom_of_its_element": {"Sr 4d": 0.47, "Y 4d": 0.72, "Au 5d": 0.22, "Ge 4s": 0.015, "Ge 4p": 1.12}}, "structure": {"cell": {"a": 4.386, "c": 8.405}, "sites": [["Sr", "1a", 0, 0, 0], ["Y", "1b", 0, 0, 0.5], ["Au", "2d", "1/3", "2/3", 0.2745], ["Ge", "2d", "1/3", "2/3", 0.7298]], "relaxed_in": "r²SCAN", "starting_structure": "a calculated one from the Alexandria database"}, "ground_state": {"method": "r²SCAN", "program": "our DFT code", "energy_above_hull_meV_per_atom": 8, "magnetic_order": "none"}, "notes_on_the_results": {"notes": ["Within 1.5 eV of the Fermi level the density of states, per eV and atom and averaged over about 0.1 eV, is highest (1.08) at −0.10 eV. It stays above half of that from −0.38 to +0.08 eV. Within 1.5 eV of the Fermi level it is lowest (0.11) at +0.50 eV."]}, "run_times": {"this_property": ["Our DFT code, r²SCAN single point with density of states, 2 runs (6 atoms, 405 k-points, 2,312-point k-mesh for the density of states): 10 to 11 s each on 16 vCPUs (AMD EPYC).", "Of these, the runs added for the analysis of the shells (methods run: r²SCAN) used 2.7 vCPU-minutes.", "Of these, the runs added for the analysis of the Fermi level (methods run: r²SCAN) used 2.9 vCPU-minutes.", "A calculation may also rest on runs that weren't added for it."]}}